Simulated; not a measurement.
{"formula": "Ce2Ni3Si5", "space_group": "Ibam", "property": "magnetic ground state among collinear orders", "method": {"name": "r²SCAN", "program": "dft", "known_error": "On compounds of Ce, Yb and the actinides in our tests, it told rightly whether a magnet has a net moment or is an antiferromagnet in 29 of 41, and gave moments to 30 of 43 that have no magnetic order."}, "notes": ["The moments are spins alone, and a site's is that within a sphere whose radius is about 0.4 of its atom's shortest bond.", "r²SCAN leaves the 4f electron of trivalent Ce at the Fermi level, which can make an insulator a metal. A partly filled 4f shell has several states in r²SCAN, and a calculation can end in one that is up to 0.1 eV per atom above the lowest.", "r²SCAN can give a metal moments that are too large, or that the real one lacks, and can choose the wrong order.", "The moment on Ce is the spin alone, without the orbital moment, which opposes the spin and is usually larger."], "caution": "Some of these results are doubtful; see the notes after them.", "structure": {"cell": {"a": 9.624, "b": 11.296, "c": 5.747}, "sites": [["Ce", "8j", 0.2374, 0.3701, 0], ["Ni", "4a", 0, 0, 0.25], ["Ni", "8j", 0.1117, 0.6334, 0], ["Si", "4b", 0.5, 0, 0.25], ["Si", "8g", 0, 0.2367, 0.25], ["Si", "8j", 0.1458, 0.1091, 0]], "relaxed_in": "r²SCAN", "starting_structure": "a calculated one from the Materials Project"}, "values": {"magnetic_order": "antiferromagnetic", "kind_of_order_is_decided_in_this_method": true, "net_moment_μB_per_formula_unit": 0.0, "site_moments_μB": {"Ce": [0.73, -0.73]}, "list_of_orders": [{"order": "the ground state's order (spins opposed in all of the Ce–Ce pairs at 3.96 Å, all at 4.11 Å, all at 5.40 Å and none at 5.43 Å)", "energy_meV_per_magnetic_atom": -11.6}, {"order": "spins opposed in all of the Ce–Ce pairs at 3.96 Å, none at 4.11 Å, all at 5.40 Å and all at 5.43 Å", "energy_meV_per_magnetic_atom": -10.5}, {"order": "spins opposed in half of the Ce–Ce pairs at 3.96 Å, half at 4.11 Å, half at 5.40 Å and none at 5.43 Å", "energy_meV_per_magnetic_atom": -9.2}, {"order": "spins opposed in none of the Ce–Ce pairs at 3.96 Å, none at 4.11 Å, all at 5.40 Å and all at 5.43 Å", "energy_meV_per_magnetic_atom": -7.3}, {"order": "parallel spins", "energy_meV_per_magnetic_atom": 0}]}, "measured": ["Measurements find no magnetic order, at a low temperature, by magnetic susceptibility (quoted by Gordon et al., Office of Naval Research Technical Report No. 30, 1996)."], "ground_state": {"method": "r²SCAN", "program": "dft", "energy_above_hull_meV_per_atom": 0}, "notes_on_the_results": {"notes": ["By their coarse meshes of k-points, the list's energies can be several meV off.", "Spins are opposed in all of the Ce–Ce pairs at 3.96 Å and in all at 4.11 Å. The spins form alternating (001) layers, 2.9 Å apart.", "This is the lowest state found from 11 collinear starts. The list's distances and energies, per Ce, are from rougher runs with fewer k-points, on the structure relaxed from parallel spins. With the full k-points, and relaxed only where that promised a gain, this state lies 11.5 meV per Ce below parallel spins. Relaxing this order promised next to no gain, so its structure is the one to which the parallel start relaxed. The list leaves out further states, from −6.9 up."]}}